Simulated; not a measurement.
{"formula": "NbAu2", "space_group": "P6/mmm", "property": "phonon-limited electrical resistivity", "method": {"name": "Harmonic phonons and their coupling to the electrons by linear response in PBEsol, with spin–orbit coupling, and then the Boltzmann equation, whose result our own script scales to the converged plasma energy", "program": "dft", "known_error": "In our tests on 16 heavy metals it gave 0.6 to 1.3 times the measured resistivities, and typically 0.85 times."}, "notes": ["The mesh of phonons stands for a supercell 14 Å wide. The electrons' smearing of 0.4 eV, with which the phonons were calculated, can hide a weak charge-density wave. For the sums over the Fermi surface, the phonons and their coupling were interpolated onto a much denser mesh.", "The resistivity that is given without an axis is the inverse of the conductivity's mean over directions, the mean free path is a mean too, and the plasma energy a root mean square.", "In our tests on 19 superconductors, which were without spin–orbit coupling, λ in PBEsol missed the value inferred from experiment by a factor of 1.4 on average.", "It's in PBEsol since we don't run r²SCAN's linear response with spin–orbit coupling."], "caution": "Some of these results are doubtful; see the notes after them.", "values": {"resistivity_300K_microohm_cm": 14, "resistivity_by_axis_300K_microohm_cm": {"a": 26, "c": 7.1}, "resistivity_rise_300K_percent_per_K": 0.36, "resistivity_77K_microohm_cm": 2.1, "resistivity_of_8nm_wire_along_best_of_three_axes_300K_microohm_cm": 9.8, "current_weighted_mean_free_path_300K_nm": 12, "drude_lifetime_300K_fs": 16, "electronic_thermal_conductivity_by_wiedemann_franz_300K_W_per_m_K": 53, "plasma_energy_eV": 4.7, "plasma_energy_by_axis_eV": {"a": 3.0, "c": 6.9}, "root_mean_square_fermi_speed_1e6_m_per_s": 0.7, "states_of_both_spins_at_fermi_level_per_eV_per_atom": 0.29, "electron_phonon_coupling_lambda": 0.21, "transport_electron_phonon_coupling": 0.28, "phonon_energy_below_which_half_of_the_transport_coupling_lies_meV": 19, "phonon_energy_below_which_half_of_the_resistivity_at_77K_lies_meV": 18}, "structure": {"cell": {"a": 4.662, "c": 2.743}, "sites": [["Nb", "1a", 0, 0, 0], ["Au", "2d", "1/3", "2/3", 0.5]], "relaxed_in": "r²SCAN", "starting_structure": "a measured one from the Crystallography Open Database"}, "ground_state": {"method": "r²SCAN", "program": "dft", "energy_above_hull_meV_per_atom": 0, "magnetic_order": "none"}, "notes_on_the_results": {"notes": ["A separate calculation in r²SCAN, without spin–orbit coupling, found an imaginary harmonic phonon, of 9.5i meV. So the crystal may distort, or its softest phonons may depend much on the method or the meshes, and these values may be well off.", "The values aren't for the structure given, but for the one to which it relaxes again in PBEsol without spin–orbit coupling, where its volume is 2.3% smaller.", "In μΩ cm, the resistivity is 1207 times the transport coupling, λ_tr, over the square of the plasma energy in eV, times 0.96 for how fully 300 K excites the phonons, and times 0.93 for the rest: the current favours the states that scatter least, and the bands change within kT of the Fermi level. The rise with temperature and the value at 77 K are by Ziman's formula, which at 77 K lay 10 to 80% above the full Boltzmann equation in our tests.", "The wire is a square one along c, the best of three directions at right angles, whose walls scatter every electron diffusely. Wires in other directions may differ: in our two tests on cubic metals, they gave up to 7% more in NiAl, and about twice as much in ReO₃.", "The mean free path isn't scaled to the converged plasma energy, and its convergence with the mesh for the Fermi surface wasn't checked. With an eighth of the points on the mesh for the Fermi surface, the resistivity comes out 4% lower, and changes by up to 6% along single directions, and the wire's differs by 6%. That is usually mostly the coarser mesh's own error, and no error bar. The full mesh's density of states is within 3% of the converged one. The phonons' own mesh wasn't refined. The phonons were calculated directly at none of the wavevectors that would double the primitive cell, so an instability there could be missed.", "The remaining notes are on the crystal's structure and ground state.", "Learned potentials relaxed some other structures of this formula and put them higher, and DFT didn't calculate them, so one may still be lower."]}, "run_times": {"this_property": ["PBEsol single point (3 atoms, 225 k-points): 4 s on 4 vCPUs (Intel Xeon).", "PBEsol relaxation, 2 runs (3 atoms): 11 s (896 k-points, 6 steps) and 16 s (5,400 k-points, 5 steps) on 4 vCPUs (Intel Xeon).", "PBEsol+SOC DFPT electron–phonon coupling with its ground state, Boltzmann resistivity and Eliashberg equations (3 atoms, 360 k-points, 45-point q-mesh, 9,720-point fine k- and q-mesh): 2.5 min on 60 vCPUs (AMD EPYC).", "Together these used 2.5 vCPU-hours."]}}